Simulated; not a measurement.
{"fragment": "O2", "formula": "O2", "face": "tetragonal WSi₂(112)", "about": "Part of a network of reactions for the thermal atomic layer deposition of WSi2 on itself. The slab was cut from the crystal at rev-vdW-DF2's lattice (a = 3.226, c = 7.858 Å), and is 8.4 Å thick, with its lowest 57% of atoms held and Si outermost. In rev-vdW-DF2 it had the lowest surface energy of 19 endings of 9 low-index faces that aren't polar, each in its smallest cell, at chemical potentials midway between those of the film's equilibria with its two neighbouring solids. In rev-vdW-DF2's tests of this slab with Cl, CO and an adatom, a finer k-mesh than the energies' moved an energy of adsorption by up to 0.005 eV (0.3%), a wider cell (where the site was the same) by 0.04 eV (2.4%), and more held layers by 0.09 eV (5.5%), where the percentages are of those energies' mean size. Its outer atoms shift off their symmetric places, in patterns that lie within 0.02 eV a cell of one another. The film is taken to be this form of the crystal, though it may grow in another, or be amorphous.", "method": "Plane-wave PAW DFT. rev-vdW-DF2 made the structures and vibrations, from starts that learned potentials proposed, and r²SCAN+rVV10, optB88-vdW and RPBE are single points on those structures. optB88-vdW is close kin to rev-vdW-DF2, so their agreement shows little, and RPBE has no dispersion, so it binds large fragments too weakly. A star marks what is adsorbed. Each fragment is alone in its cell on a clean face, where a film that grows is crowded and rough. Energies are electronic, with no zero-point energy unless they say so. The slab is W24Si60, with its lowest 48 atoms held, in a cell of 1.24 nm² by 22.5 Å, with a dipole correction. Its k-mesh is 2×2 shifted for structures and 3×3 for energies, which are extrapolated from a Gaussian smearing of 0.2 eV. Each energy had a search for lower electronic states. rev-vdW-DF2's also tested for a magnet, and the other methods have spin only where it found one. Free molecules and solids were relaxed in rev-vdW-DF2 too, in cells and meshes of their own, and each method has one cutoff for them and the slab. Atoms count as bonded within 1.22 times the sum of their covalent radii plus 0.1 Å, and hollows of different stacking aren't told apart. Wavenumbers are with the slab held still, so by the reduced mass the stretch of a bond to one of its atoms is too low, by up to about half where that atom is much the lighter.", "search": "The learned potential PET-MAD relaxed 40 starts, which were made by bringing the free molecule down onto the face, and as that could put its centre on the slab, 24 more that were docked. It then tried 16 changes to the lowest. Another learned potential relaxed 48 more starts. DFT relaxed 2 of the proposed structures.", "known_errors": ["Against 9 binding energies of H, O and small molecules on Ru, Rh and Ir, derived from measurements, the mean absolute error was 0.33 eV (29% of the mean size) in rev-vdW-DF2, 0.49 (43%) in r²SCAN+rVV10, 0.33 (29%) in optB88-vdW and 0.29 (25%) in RPBE. In rev-vdW-DF2, all of them were too strong. RPBE's error is mostly that of NH₃ and two alkanes, which it binds too weakly or not at all. In rev-vdW-DF2, 7 differences between them of over 0.2 eV (0.61 on average) were 25% off, and 100% had the right sign. So rev-vdW-DF2 missed our pass mark (0.2 eV and 25%, with differences under 50% off and 85% right in sign). Trends between faces are barely tested. No measured case had a halogen, a precursor or a large ligand, or was on Mo or a compound.", "A random 75 early fragments were searched again, about three times as hard and from another seed. In rev-vdW-DF2 that found a state over 0.1 eV lower (3% of a mean formation energy) in 6 of them, by at most 0.8 eV. The larger ones among them had had about 50 to 65 starts on PET-MAD, where later ones have 112."], "first_starts_that_became_something_else_on_PET-MAD": {"2 O*": 31}, "run_times": ["a search for a fragment's poses with the learned potential PET-MAD (86 atoms): 443 s on 16 vCPUs (AMD EPYC).", "relaxations with a learned potential, and not DFT (86 atoms): 3 s on one shared H100.", "rev-vdW-DF2 relaxation of a slab, 3 runs (84 to 86 atoms): 26 to 238 s each on 16 vCPUs (AMD EPYC).", "rev-vdW-DF2 single point on a slab, with a search for lower electronic states, 2 runs (84 atoms): 18 to 300 s each on 16 vCPUs (AMD EPYC).", "r²SCAN+rVV10 single point on a slab, with a search for lower electronic states (84 atoms): 68 s on 16 vCPUs (AMD EPYC).", "optB88-vdW single point on a slab, with a search for lower electronic states (84 atoms): 23 s on 16 vCPUs (AMD EPYC).", "RPBE single point on a slab, with a search for lower electronic states (84 atoms): 18 s on 16 vCPUs (AMD EPYC)."]}